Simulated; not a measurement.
{"formula": "Pd3Ag2S", "space_group": "P4_132", "property": "phonon spectrum", "method": {"name": "harmonic phonons by finite displacements in r²SCAN", "program": "The DFT code for the forces and phonopy 4.13 for the interpolation, with our own scripts for the force constants and sums", "known_error": "In our tests on crystals that r²SCAN makes metals without moments, the entropy at 298 K was typically 2% from the measured one and at worst 13% too low (13 crystals), the highest optical frequency at Γ, without any longitudinal shift, typically 4% and at worst 14% (14), and the zone's boundary wasn't tested."}, "notes": ["The force constants are from frozen waves at 4 distinct wavevectors, on a superlattice that is at least 14 Å across.", "The electrons are smeared by 0.15 eV, which weakens any anomaly that comes from the Fermi surface.", "The sums over the modes are given whether or not the crystal survives to each temperature, and leave out anharmonicity, thermal expansion and the electrons' part.", "The k-points can move a metal's low modes far: in our tests a denser mesh raised one by half in one metal, and made a large imaginary one real in another.", "An instability that the Fermi surface causes between the calculated wavevectors could be missed, as could a weak one to a uniform strain.", "The Debye temperature is that of a Debye spectrum with the same mean frequency, and can lie far from the usual one, which rests on the sound waves.", "The dispersion's lines are in the reciprocal axes of the conventional cell, and run from Γ up to the wave that doubles the primitive cell. A point with * is interpolated, which is least sure for the lowest branches, and can make a real mode imaginary."], "structure": {"cell": {"a": 7.284}, "sites": [["Pd", "12d", 0.125, 0.1946, 0.4446], ["Ag", "8c", 0.0586, 0.0586, 0.0586], ["S", "4a", 0.375, 0.375, 0.375]], "relaxed_in": "r²SCAN", "starting_structure": "a calculated one from the Materials Cloud three-dimensional crystals database, as copied in the data set Massive Atomic Diversity"}, "values": {"has_imaginary_modes": false, "highest_frequency_cm-1": 399, "optical_frequencies_at_gamma_cm-1": [48, 48, 51, 51, 51, 58, 58, 58, 61, 61, 61, 63, 64, 64, 66, 68, 68, 68, 75, 75, 75, 80, 84, 84, 84, 84, 84, 87, 87, 87, 96, 96, 96, 97, 107, 107, 107, 119, 119, 119, 126, 133, 133, 133, 133, 133, 155, 155, 155, 157, 157, 162, 162, 162, 171, 171, 171, 325, 325, 330, 330, 330, 346, 346, 346, 380, 396, 396, 396], "frequencies_at_zone_boundary_cm-1": {"X": [32, 32, 37, 37, 50, 50, 51, 51, 58, 58, 60, 60, 65, 65, 66, 66, 72, 72, 75, 75, 75, 75, 75, 75, 81, 81, 84, 84, 86, 86, 95, 95, 98, 98, 100, 100, 102, 102, 103, 103, 115, 115, 122, 122, 128, 128, 131, 131, 132, 132, 149, 149, 156, 156, 156, 156, 170, 170, 183, 183, 326, 326, 327, 327, 334, 334, 351, 351, 384, 384, 399, 399], "R": [36, 36, 36, 36, 46, 46, 46, 46, 56, 56, 56, 56, 63, 63, 63, 63, 70, 70, 70, 70, 77, 77, 77, 77, 85, 85, 85, 85, 93, 93, 93, 93, 102, 102, 102, 102, 106, 106, 106, 106, 111, 111, 111, 111, 133, 133, 133, 133, 144, 144, 144, 144, 155, 155, 155, 155, 174, 174, 174, 174, 325, 325, 325, 325, 342, 342, 342, 342, 392, 392, 392, 392], "M": [37, 37, 38, 38, 46, 46, 50, 50, 57, 57, 61, 61, 62, 62, 64, 64, 70, 70, 71, 71, 72, 72, 75, 75, 78, 78, 79, 79, 85, 85, 86, 86, 87, 87, 97, 97, 100, 100, 105, 105, 113, 113, 120, 120, 137, 137, 149, 149, 153, 153, 153, 153, 156, 156, 157, 157, 160, 160, 174, 174, 327, 327, 327, 327, 334, 334, 348, 348, 390, 390, 392, 392]}, "dispersion_cm-1": {"(ζ, 0, 0)": {"ζ = 0": [0, 0, 0, 48, 48, 51, 51, 51, 57, 57, 57, 61, 61, 61, 63, 64, 64, 66, 68, 68, 68, 75, 75, 75, 80, 84, 84, 84, 84, 84, 87, 87, 87, 96, 96, 96, 97, 107, 107, 107, 119, 119, 119, 126, 133, 133, 133, 133, 133, 155, 155, 155, 157, 157, 162, 162, 162, 171, 171, 171, 325, 325, 330, 330, 330, 346, 346, 346, 380, 396, 396, 396], "ζ = 1/4*": [20, 21, 37, 42, 46, 48, 50, 53, 55, 56, 60, 61, 62, 64, 66, 67, 68, 69, 70, 71, 72, 78, 79, 79, 82, 82, 83, 83, 84, 86, 86, 87, 89, 92, 98, 99, 104, 105, 107, 108, 115, 119, 121, 124, 125, 126, 127, 133, 141, 148, 150, 154, 155, 157, 157, 158, 166, 169, 177, 181, 325, 325, 328, 329, 331, 339, 348, 351, 381, 390, 397, 399], "ζ = 1/2": [32, 32, 37, 37, 50, 50, 51, 51, 58, 58, 60, 60, 65, 65, 66, 66, 72, 72, 75, 75, 75, 75, 75, 75, 81, 81, 84, 84, 86, 86, 95, 95, 98, 98, 100, 100, 102, 102, 103, 103, 115, 115, 122, 122, 128, 128, 131, 131, 132, 132, 149, 149, 156, 156, 156, 156, 170, 170, 183, 183, 326, 326, 327, 327, 334, 334, 351, 351, 384, 384, 399, 399]}, "(ζ, ζ, 0)": {"ζ = 0": [0, 0, 0, 48, 48, 51, 51, 51, 57, 57, 57, 61, 61, 61, 63, 64, 64, 66, 68, 68, 68, 75, 75, 75, 80, 84, 84, 84, 84, 84, 87, 87, 87, 96, 96, 96, 97, 107, 107, 107, 119, 119, 119, 126, 133, 133, 133, 133, 133, 155, 155, 155, 157, 157, 162, 162, 162, 171, 171, 171, 325, 325, 330, 330, 330, 346, 346, 346, 380, 396, 396, 396], "ζ = 1/4*": [22, 26, 41, 43, 47, 49, 51, 54, 56, 58, 58, 60, 60, 62, 64, 67, 68, 70, 71, 72, 73, 74, 74, 78, 79, 80, 83, 84, 84, 86, 86, 91, 93, 94, 99, 101, 103, 106, 106, 110, 112, 115, 120, 122, 122, 126, 131, 135, 143, 152, 154, 154, 155, 156, 157, 160, 163, 166, 175, 183, 325, 326, 328, 329, 331, 338, 347, 351, 382, 391, 394, 399], "ζ = 1/2": [37, 37, 38, 38, 46, 46, 50, 50, 57, 57, 61, 61, 62, 62, 64, 64, 70, 70, 71, 71, 72, 72, 75, 75, 78, 78, 79, 79, 85, 85, 86, 86, 87, 87, 97, 97, 100, 100, 105, 105, 113, 113, 120, 120, 137, 137, 149, 149, 153, 153, 153, 153, 156, 156, 157, 157, 160, 160, 174, 174, 327, 327, 327, 327, 334, 334, 348, 348, 390, 390, 392, 392]}, "(ζ, ζ, ζ)": {"ζ = 0": [0, 0, 0, 48, 48, 51, 51, 51, 57, 57, 57, 61, 61, 61, 63, 64, 64, 66, 68, 68, 68, 75, 75, 75, 80, 84, 84, 84, 84, 84, 87, 87, 87, 96, 96, 96, 97, 107, 107, 107, 119, 119, 119, 126, 133, 133, 133, 133, 133, 155, 155, 155, 157, 157, 162, 162, 162, 171, 171, 171, 325, 325, 330, 330, 330, 346, 346, 346, 380, 396, 396, 396], "ζ = 1/4*": [29, 30, 39, 44, 46, 49, 50, 50, 55, 56, 59, 62, 63, 64, 66, 67, 67, 69, 71, 72, 73, 74, 75, 77, 81, 81, 82, 83, 85, 86, 87, 91, 92, 95, 98, 99, 101, 104, 106, 107, 110, 118, 120, 120, 121, 134, 136, 142, 144, 146, 151, 154, 155, 156, 156, 156, 167, 167, 174, 182, 325, 326, 327, 328, 332, 338, 346, 351, 384, 391, 393, 397], "ζ = 1/2": [36, 36, 36, 36, 46, 46, 46, 46, 56, 56, 56, 56, 63, 63, 63, 63, 70, 70, 70, 70, 77, 77, 77, 77, 85, 85, 85, 85, 93, 93, 93, 93, 102, 102, 102, 102, 106, 106, 106, 106, 111, 111, 111, 111, 133, 133, 133, 133, 144, 144, 144, 144, 155, 155, 155, 155, 174, 174, 174, 174, 325, 325, 325, 325, 342, 342, 342, 342, 392, 392, 392, 392]}}, "density_of_states": {"bin_width_cm-1": 20, "percent_of_modes": [0, 4, 11, 20, 14, 11, 6, 11, 5, 1, 0, 0, 0, 0, 0, 0, 8, 3, 0, 6]}, "mean_frequency_cm-1": 139, "mean_frequency_by_element_cm-1": {"Pd": 106, "Ag": 99, "S": 319}, "debye_temperature_of_the_mean_frequency_K": 267, "widest_gap_cm-1": 142, "branch_groups": [{"branches": 60, "range_cm-1": [0, 183], "kinetic_energy_percent": {"Pd": 57, "Ag": 40}}, {"branches": 8, "range_cm-1": [325, 351], "kinetic_energy_percent": {"S": 85, "Pd": 15}}, {"branches": 4, "range_cm-1": [380, 399], "kinetic_energy_percent": {"S": 90, "Pd": 10}}], "zero_point_energy_meV_per_atom": 25.9, "vibrational_free_energy_meV_per_atom": {"50 K": 25, "100 K": 18, "200 K": -9, "298 K": -46, "600 K": -205, "1000 K": -474}, "vibrational_entropy_J_per_K_mol_atoms": {"50 K": 7.4, "100 K": 17.9, "200 K": 32.1, "298 K": 41.3, "600 K": 58.2, "1000 K": 70.8}, "isochoric_heat_capacity_J_per_K_mol_atoms": {"50 K": 11.7, "100 K": 18.2, "200 K": 22.3, "298 K": 23.6, "600 K": 24.6, "1000 K": 24.8}, "isochoric_specific_heat_at_298_K_J_per_g_K": 0.25, "mean_on_site_force_constant_N_per_m": {"Pd": 96, "Ag": 74, "S": 209}, "rms_displacement_along_one_axis_at_298_K_Å": {"Pd": 0.115, "Ag": 0.119, "S": 0.094}, "rms_displacement_along_one_axis_at_0_K_Å": {"Pd": 0.044, "Ag": 0.044, "S": 0.047}}, "measured": ["Measured: Debye temperature 230 K (single crystal, calorimetric, T^3 term of low-temperature heat capacity in 1 T)."], "ground_state": {"method": "r²SCAN", "program": "dft", "energy_above_hull_meV_per_atom": 0, "magnetic_order": "none"}, "notes_on_the_results": {"notes": ["The zone's boundary is listed only where a wave doubles the cell. The softest mode there has 52% of its kinetic energy on Pd and 47% on Ag, and moves the atoms mostly across the wavevector."]}, "run_times": {"this_property": ["r²SCAN single point (24 atoms, 256 k-points): 70 s on 4 vCPUs (Intel Xeon).", "r²SCAN single point, 30 runs: from 50 s (24 atoms, 256 k-points) to 17 min (48 atoms, 128 k-points) on 16 vCPUs, summing to 2.5 h.", "phonopy, phonon spectrum and thermal properties from given force constants (24 atoms): 2 s on 4 vCPUs (AMD EPYC).", "phonopy, phonon density of states from given force constants (24 atoms): 2 s on 4 vCPUs (AMD EPYC).", "phonopy, phonon dispersion from given force constants (24 atoms): 2 s on 4 vCPUs (AMD EPYC).", "Together these used 40 vCPU-hours."]}}